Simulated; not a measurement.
{"formula": "U2MnCo3Si4", "space_group": "P-4m2", "property": "plasma frequency and Fermi velocity", "method": {"name": "r²SCAN", "program": "The DFT code and BoltzTraP2 26.3.1", "known_error": "In our tests on 28 metals, its plasma frequencies missed the measured ones by 13% in the median and were mostly too high, most of all in the magnets Fe and FeSn, at 1.7 and 2.6 times the measured."}, "notes": ["BoltzTraP2 interpolated the bands from 612 irreducible k-points. The sums over the Fermi surface are at 300 K, without spin–orbit coupling, averaged over magnetic domains. The plasma frequency is Drude's, unscreened. All electrons are taken to have one mean free path λ, which isn't calculated. Correlations that make electrons heavier are left out.", "In reality an actinide's 5f bands are much changed by spin–orbit coupling and by correlation, which are left out, so these figures are only a rough guide wherever those bands reach the Fermi level.", "These are the figures of the magnetic order that is given, and can change much with that order.", "The remaining notes are on the crystal's structure and ground state.", "r²SCAN puts the magnetic metals Cr, Fe and Co too low in energy beside many of their compounds, so one that has been made can seem unstable, most of all where that element is among its competing phases.", "A partly filled 5f shell has several states in r²SCAN, and a calculation can end in one that is up to 0.1 eV per atom above the lowest, with another gap and another ranking of the magnetic orders. In our tests, r²SCAN's volumes for metals with moments on uranium ran from 4% too small to 7% too large.", "DFT can miss strong correlation in the 5f bands of uranium, so the real states at the Fermi level may be quite different.", "r²SCAN can give a metal moments that are too large, or that the real one lacks, and can choose the wrong order."], "caution": "The crystal's structure or ground state is in some doubt; see the notes after the results.", "structure": {"cell": {"a": 3.918, "c": 9.66}, "sites": [["U", "2g", 0, 0.5, 0.259], ["Mn", "1a", 0, 0, 0], ["Co", "1b", 0.5, 0.5, 0], ["Co", "2g", 0, 0.5, 0.6246], ["Si", "1c", 0.5, 0.5, 0.5], ["Si", "1d", 0, 0, 0.5], ["Si", "2g", 0, 0.5, 0.8601]], "relaxed_in": "r²SCAN", "starting_structure": "a calculated one from the Alexandria database"}, "values": {"plasma_frequency_eV": 2.54, "rms_fermi_velocity_1e5_m_per_s": 2.51, "resistivity_times_mean_free_path_1e-16_ohm_m2": 22.6, "lowest_plasma_frequency_eV": 1.01, "highest_plasma_frequency_eV": 3.02, "resistivity_times_mean_free_path_along_best_axis_1e-16_ohm_m2": 16.4, "resistivity_times_mean_free_path_along_worst_axis_1e-16_ohm_m2": 90.8, "spin_polarisation_of_current_percent": -3}, "ground_state": {"method": "r²SCAN", "program": "dft", "energy_above_hull_meV_per_atom": 77, "magnetic_order": "ferrimagnetic", "kind_of_order_is_decided_in_this_method": false}, "notes_on_the_results": {"notes": ["The plasma frequency is 3.02 eV in the ab plane and 1.01 along c, with a root mean square of 2.54.", "The resistivity times λ is 16.4 × 10⁻¹⁶ Ω m² in the ab plane and 90.8 along c, with a harmonic mean of 22.6.", "The mean plasma frequency is 1.77 eV for the majority spin and 1.82 eV for the minority spin, which add in squares. In these sums the two spins have 0.26 and 0.32 states per eV and atom, with root-mean-square velocities of 2.61 and 2.42 × 10⁵ m/s. With one relaxation time, the current's spin polarisation is 3%, in favour of the minority spin.", "The remaining notes are on the crystal's structure and ground state.", "The ground state's moments on uranium are the spins alone, without the orbital moments that spin–orbit coupling brings. The real moments on uranium, and their order, may be quite different, and in many such metals they vanish.", "The magnetic order is undecided, since most of the net moment is that of Mn spins, alone or in chains or layers, on which the other spins' couplings largely cancel, and no order was obtained that differs only in that these alternate.", "In its magnetic order, a distortion strains the crystal by up to 0.6% and shifts atoms by up to 0.02 Å, which is averaged out in the structure that is given."]}, "run_times": {"this_property": ["r²SCAN single point with band energies, 5 runs (10 atoms, 648 k-points, spin-polarised): from 39 s (bands at 612 k-points) to 80 s (bands at 100 k-points) on 16 vCPUs, summing to 4.6 min.", "BoltzTraP2, band interpolation and Boltzmann transport, 3 runs (10 atoms, 17 bands): from 5 s (252 irreducible k-points) to 11 s (612 irreducible k-points) on 4 vCPUs (AMD EPYC), summing to 26 s.", "Together these used 75 vCPU-minutes."]}}